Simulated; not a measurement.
{"formula": "La3Ni2Ga4", "space_group": "C2/m", "property": "orbital make-up of the electronic states", "method": {"name": "r²SCAN, with Löwdin's projections of the states", "program": "our DFT code", "known_error": "In our tests on 61 crystals, our DFT code and VASP agreed within 0.05 eV on a centre and 1 point on a share nine times in ten, but another choice of orbitals often changes a share by 10 to 60% of itself, and typically moves a centre by 0.1 eV, or by 0.3 for an early metal's d and 0.7 for a metal's p."}, "notes": ["Our DFT code projects the states on free atoms' orbitals, made orthogonal by Löwdin's method, and our own script averages over energy, so counts and shares are approximate.", "A shell's centre is the mean energy of the middle 80% of its filled states, over all its element's atoms, and its marks are the means around their 10% and 90% points. Its count includes its share of the bonds, so a formally empty shell has one too.", "Energies are from the Fermi level, and states are counted down to −12 eV, or −17 for La 5d, Ga 4s and Ga 4p. A shell may have gaps between its marks, so its centre is a mean and needn't be a level. Weight in a distant band can pull a mark far out, and the centre too.", "Densities of states are of both spins, and are converged to about 5%, except beside narrow peaks and in dips. Those at the Fermi level are averaged over about 0.1 eV, so beside a steep edge they take in its tail.", "The rest of the states lies in shells that aren't named, such as most elements' outer s, or in no orbital, as between the atoms. Most metals' empty p shells aren't projected on, so their neighbours' counts and shares take in part of that weight.", "The d shell of La is wide enough to take in part of the neighbours' states, so its weight in the filled states and at the Fermi level can be too high.", "The f shell of La is empty in the free atom, so its count is mixed in from other states, and its weight in the filled states and at the Fermi level depends much on the projection."], "caution": "The crystal's structure or ground state is in some doubt; see the notes after the results.", "structure": {"cell": {"a": 11.256, "b": 4.343, "c": 8.345, "beta": 106.06}, "sites": [["La", "2a", 0, 0, 0], ["La", "4i", 0.3908, 0, 0.3119], ["Ni", "4i", 0.3055, 0, 0.6386], ["Ga", "4i", 0.1204, 0, 0.4057], ["Ga", "4i", 0.2784, 0, 0.9194]], "relaxed_in": "r²SCAN", "starting_structure": "a calculated one from the Alexandria database"}, "values": {"filled_shells": {"La 5d": {"electrons_per_atom": 2.2, "centre_eV": -2.05, "lower_mark_eV": -6.3, "upper_mark_eV": -0.2}, "La 4f": {"electrons_per_atom": 0.2, "centre_eV": -1.35, "lower_mark_eV": -4.2, "upper_mark_eV": -0.2}, "Ni 3d": {"electrons_per_atom": 8.8, "centre_eV": -1.84, "lower_mark_eV": -2.6, "upper_mark_eV": -1.0}, "Ga 4s": {"electrons_per_atom": 1.2, "centre_eV": -6.23, "lower_mark_eV": -7.7, "upper_mark_eV": -3.0}, "Ga 4p": {"electrons_per_atom": 2.2, "centre_eV": -2.01, "lower_mark_eV": -5.4, "upper_mark_eV": -0.4}}, "states_at_the_fermi_level_per_eV_per_atom": 0.67, "mean_states_per_eV_per_atom_in_ranges_from_the_fermi_level": {"−1.5 to 0 eV": 0.87, "−0.3 to 0 eV": 0.85, "0 to 0.3 eV": 0.69, "0 to 1.5 eV": 0.65}, "shares_at_the_fermi_level_percent": {"La 5d": 41, "Ga 4p": 29, "Ni 3d": 18, "La 4f": 4, "Ga 4s": 3, "the rest": 5}, "states_at_the_fermi_level_per_eV_per_atom_of_its_element": {"La 5d": 0.81, "La 4f": 0.089, "Ni 3d": 0.54, "Ga 4s": 0.041, "Ga 4p": 0.44}}, "ground_state": {"method": "r²SCAN", "program": "our DFT code", "energy_above_hull_meV_per_atom": 86, "magnetic_order": "none"}, "notes_on_the_results": {"notes": ["Within 1.5 eV of the Fermi level the density of states, per eV and atom and averaged over about 0.1 eV, is highest (1.39) at the lower end of that range. Within 1.5 eV of the Fermi level it is lowest (0.41) at the upper end of that range.", "The remaining notes are on the crystal's structure and ground state.", "Started from a learned potential's guess instead, DFT relaxes the crystal into another form, with space group C2/m and 21.70 Å³ per atom, which is 7 meV per atom lower.", "Another structure of this formula, one from Alexandria in space group C2/m too but with its atoms arranged differently, lies 21 meV per atom below the crystal."]}, "run_times": {"this_property": ["Our DFT code, r²SCAN single point with density of states (9 atoms, 405 k-points, 2,048-point k-mesh for the density of states): 1.7 min on 16 vCPUs (Intel Xeon)."]}}